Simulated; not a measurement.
{"series": "Ions by the loss of H from MH(NH2)2, in the gas", "what_changes": "the central atom, M", "about": "These values are gathered from the members' own records, and the series may have further members that aren't given here. A pair of members is compared in the methods that have both. The methods disagree on it if two put it in opposite orders, each by more than any stated margin, and it's otherwise too close to tell if one is within that margin. Signs are counted likewise. A percentage is null where the mean size is within the margin. Agreement between methods doesn't show that they're right.", "quantities": [{"quantity": "the threshold at 0 K of dissociative attachment, with the electron on what is lost, in eV", "methods_and_checks": ["A threshold is the least energy that an electron has to bring for the parts at rest, with no barrier or resonance calculated, and a negative one means that the step gives out energy. Single points in PySCF, in a triple-zeta basis with diffuse functions (quadruple zeta for CCSD(T)), on ωB97X-D3(BJ) structures, with a shared spin–orbit shift and, unless the value is vertical, zero-point energy. A member may never have been made. Each ion has the lowest form that any start reached. Other isomers weren't searched for, and may lie lower. Thresholds of attachment aren't checked against measurements."], "members": [{"member": "e⁻ + BH(NH2)2 → B(NH2)2 + H⁻", "ωB97M-V": 3.85, "PBE0-D3(BJ)": 3.78, "r²SCAN-D4": 3.65, "B2GP-PLYP-D3(BJ)": 3.99, "CCSD(T)": 3.85}, {"member": "e⁻ + AlH(NH2)2 → Al(NH2)2 + H⁻", "ωB97M-V": 3.06, "PBE0-D3(BJ)": 2.93, "r²SCAN-D4": 2.87, "B2GP-PLYP-D3(BJ)": 3.13, "CCSD(T)": 3.01}, {"member": "e⁻ + GaH(NH2)2 → Ga(NH2)2 + H⁻", "ωB97M-V": 2.79, "PBE0-D3(BJ)": 2.82, "r²SCAN-D4": 2.74, "B2GP-PLYP-D3(BJ)": 2.98, "CCSD(T)": 2.87}, {"member": "e⁻ + InH(NH2)2 → In(NH2)2 + H⁻", "ωB97M-V": 2.32, "PBE0-D3(BJ)": 2.3, "r²SCAN-D4": 2.18, "B2GP-PLYP-D3(BJ)": 2.43, "CCSD(T)": 2.33}, {"member": "e⁻ + SiH(NH2)2 → Si(NH2)2 + H⁻", "ωB97M-V": 0.8, "PBE0-D3(BJ)": 1.19, "r²SCAN-D4": 1.22, "B2GP-PLYP-D3(BJ)": 1.18, "CCSD(T)": 0.96}, {"member": "e⁻ + GeH(NH2)2 → Ge(NH2)2 + H⁻", "ωB97M-V": 0.35, "PBE0-D3(BJ)": 0.62, "r²SCAN-D4": 0.62, "B2GP-PLYP-D3(BJ)": 0.6, "CCSD(T)": 0.44}, {"member": "e⁻ + SnH(NH2)2 → Sn(NH2)2 + H⁻", "ωB97M-V": 0.28, "PBE0-D3(BJ)": 0.49, "r²SCAN-D4": 0.49, "B2GP-PLYP-D3(BJ)": 0.4, "CCSD(T)": 0.29}], "agreement": {"margin": 0.05, "all methods": {"on_each_member's_sign": {"agree": 7, "disagree": 0}, "on_each_pair's_order": {"agree": 21, "disagree": 0}}, "PBE0-D3(BJ) against ωB97M-V": {"on_each_member's_sign": {"agree": 7, "disagree": 0}, "on_each_pair's_order": {"agree": 21, "disagree": 0}, "mean_difference": 0.0971, "mean_absolute_difference_as_percent_of_the_mean_size": 8.3, "mean_absolute_difference_in_changes_between_members_as_percent_of_their_mean_size": 13.6}, "r²SCAN-D4 against ωB97M-V": {"on_each_member's_sign": {"agree": 7, "disagree": 0}, "on_each_pair's_order": {"agree": 21, "disagree": 0}, "mean_difference": 0.0457, "mean_absolute_difference_as_percent_of_the_mean_size": 11.0, "mean_absolute_difference_in_changes_between_members_as_percent_of_their_mean_size": 17.3}, "B2GP-PLYP-D3(BJ) against ωB97M-V": {"on_each_member's_sign": {"agree": 7, "disagree": 0}, "on_each_pair's_order": {"agree": 21, "disagree": 0}, "mean_difference": 0.18, "mean_absolute_difference_as_percent_of_the_mean_size": 9.4, "mean_absolute_difference_in_changes_between_members_as_percent_of_their_mean_size": 7.1}, "CCSD(T) against ωB97M-V": {"on_each_member's_sign": {"agree": 7, "disagree": 0}, "on_each_pair's_order": {"agree": 21, "disagree": 0}, "mean_difference": 0.0429, "mean_absolute_difference_as_percent_of_the_mean_size": 3.0, "mean_absolute_difference_in_changes_between_members_as_percent_of_their_mean_size": 4.9}}}, {"quantity": "the threshold at 0 K of dissociative ionisation, in eV", "methods_and_checks": ["A threshold is the least energy that an electron has to bring for the parts at rest, with no barrier or resonance calculated, and a negative one means that the step gives out energy. Single points in PySCF, in a triple-zeta basis with diffuse functions (quadruple zeta for CCSD(T)), on ωB97X-D3(BJ) structures, with a shared spin–orbit shift and, unless the value is vertical, zero-point energy. A member may never have been made. Each ion has the lowest form that any start reached. Other isomers weren't searched for, and may lie lower. The check that follows covers only the members that are marked as within it. On 16 measured thresholds of dissociative ionisation (of halomethanes, three hydrides and three carbonyls), ωB97M-V is off by a mean of 0.25 eV (2.1%), which passes the limit of 3% that was set beforehand, as do its trends."], "members": [{"member": "e⁻ + BH(NH2)2 → B(NH2)2⁺ + H + 2 e⁻", "ωB97M-V": 10.27, "PBE0-D3(BJ)": 10.26, "r²SCAN-D4": 10.28, "B2GP-PLYP-D3(BJ)": 10.27, "CCSD(T)": 10.4}, {"member": "e⁻ + AlH(NH2)2 → Al(NH2)2⁺ + H + 2 e⁻", "ωB97M-V": 10.3, "PBE0-D3(BJ)": 10.23, "r²SCAN-D4": 10.31, "B2GP-PLYP-D3(BJ)": 10.25, "CCSD(T)": 10.38}, {"member": "e⁻ + GaH(NH2)2 → Ga(NH2)2⁺ + H + 2 e⁻", "ωB97M-V": 10.13, "PBE0-D3(BJ)": 10.03, "r²SCAN-D4": 10.17, "B2GP-PLYP-D3(BJ)": 10.08, "CCSD(T)": 10.23}, {"member": "e⁻ + InH(NH2)2 → In(NH2)2⁺ + H + 2 e⁻", "ωB97M-V": 9.71, "PBE0-D3(BJ)": 9.54, "r²SCAN-D4": 9.64, "B2GP-PLYP-D3(BJ)": 9.59, "CCSD(T)": 9.74}, {"member": "e⁻ + SiH(NH2)2 → Si(NH2)2⁺ + H + 2 e⁻", "ωB97M-V": 9.85, "PBE0-D3(BJ)": 9.86, "r²SCAN-D4": 9.87, "B2GP-PLYP-D3(BJ)": 9.83, "CCSD(T)": 9.96}, {"member": "e⁻ + GeH(NH2)2 → Ge(NH2)2⁺ + H + 2 e⁻", "ωB97M-V": 9.8, "PBE0-D3(BJ)": 9.75, "r²SCAN-D4": 9.8, "B2GP-PLYP-D3(BJ)": 9.76, "CCSD(T)": 9.89}, {"member": "e⁻ + SnH(NH2)2 → Sn(NH2)2⁺ + H + 2 e⁻", "ωB97M-V": 9.54, "PBE0-D3(BJ)": 9.43, "r²SCAN-D4": 9.47, "B2GP-PLYP-D3(BJ)": 9.36, "CCSD(T)": 9.54}], "agreement": {"margin": 0.05, "all methods": {"on_each_member's_sign": {"agree": 7, "disagree": 0}, "on_each_pair's_order": {"agree": 19, "disagree": 0, "too_close_to_tell": 2}}, "PBE0-D3(BJ) against ωB97M-V": {"on_each_member's_sign": {"agree": 7, "disagree": 0}, "on_each_pair's_order": {"agree": 19, "disagree": 0, "too_close_to_tell": 2}, "mean_difference": -0.0714, "mean_absolute_difference_as_percent_of_the_mean_size": 0.7, "mean_absolute_difference_in_changes_between_members_as_percent_of_their_mean_size": 21.2}, "r²SCAN-D4 against ωB97M-V": {"on_each_member's_sign": {"agree": 7, "disagree": 0}, "on_each_pair's_order": {"agree": 19, "disagree": 0, "too_close_to_tell": 2}, "mean_difference": -0.00857, "mean_absolute_difference_as_percent_of_the_mean_size": 0.3, "mean_absolute_difference_in_changes_between_members_as_percent_of_their_mean_size": 13.9}, "B2GP-PLYP-D3(BJ) against ωB97M-V": {"on_each_member's_sign": {"agree": 7, "disagree": 0}, "on_each_pair's_order": {"agree": 19, "disagree": 0, "too_close_to_tell": 2}, "mean_difference": -0.0657, "mean_absolute_difference_as_percent_of_the_mean_size": 0.7, "mean_absolute_difference_in_changes_between_members_as_percent_of_their_mean_size": 20.1}, "CCSD(T) against ωB97M-V": {"on_each_member's_sign": {"agree": 7, "disagree": 0}, "on_each_pair's_order": {"agree": 19, "disagree": 0, "too_close_to_tell": 2}, "mean_difference": 0.0771, "mean_absolute_difference_as_percent_of_the_mean_size": 0.8, "mean_absolute_difference_in_changes_between_members_as_percent_of_their_mean_size": 15.3}}}, {"quantity": "the threshold at 0 K of dissociative attachment, with the electron on what remains, in eV", "methods_and_checks": ["A threshold is the least energy that an electron has to bring for the parts at rest, with no barrier or resonance calculated, and a negative one means that the step gives out energy. Single points in PySCF, in a triple-zeta basis with diffuse functions (quadruple zeta for CCSD(T)), on ωB97X-D3(BJ) structures, with a shared spin–orbit shift and, unless the value is vertical, zero-point energy. A member may never have been made. Each ion has the lowest form that any start reached. Other isomers weren't searched for, and may lie lower. Thresholds of attachment aren't checked against measurements."], "members": [{"member": "e⁻ + BH(NH2)2 → B(NH2)2⁻ + H", "ωB97M-V": 4.56, "PBE0-D3(BJ)": 4.47, "r²SCAN-D4": 4.46, "B2GP-PLYP-D3(BJ)": 4.52, "CCSD(T)": 4.41}, {"member": "e⁻ + AlH(NH2)2 → Al(NH2)2⁻ + H", "ωB97M-V": 2.7, "PBE0-D3(BJ)": 2.57, "r²SCAN-D4": 2.67, "B2GP-PLYP-D3(BJ)": 2.69, "CCSD(T)": 2.64}, {"member": "e⁻ + GaH(NH2)2 → Ga(NH2)2⁻ + H", "ωB97M-V": 2.09, "PBE0-D3(BJ)": 2.06, "r²SCAN-D4": 2.07, "B2GP-PLYP-D3(BJ)": 2.08, "CCSD(T)": 2.09}, {"member": "e⁻ + InH(NH2)2 → In(NH2)2⁻ + H", "ωB97M-V": 1.27, "PBE0-D3(BJ)": 1.19, "r²SCAN-D4": 1.16, "B2GP-PLYP-D3(BJ)": 1.12, "CCSD(T)": 1.17}, {"member": "e⁻ + SnH(NH2)2 → Sn(NH2)2⁻ + H", "ωB97M-V": 0.98, "PBE0-D3(BJ)": 0.93, "r²SCAN-D4": 0.98, "B2GP-PLYP-D3(BJ)": 0.87, "CCSD(T)": 0.9}], "agreement": {"margin": 0.05, "all methods": {"on_each_member's_sign": {"agree": 5, "disagree": 0}, "on_each_pair's_order": {"agree": 10, "disagree": 0}}, "PBE0-D3(BJ) against ωB97M-V": {"on_each_member's_sign": {"agree": 5, "disagree": 0}, "on_each_pair's_order": {"agree": 10, "disagree": 0}, "mean_difference": -0.076, "mean_absolute_difference_as_percent_of_the_mean_size": 3.3, "mean_absolute_difference_in_changes_between_members_as_percent_of_their_mean_size": 2.8}, "r²SCAN-D4 against ωB97M-V": {"on_each_member's_sign": {"agree": 5, "disagree": 0}, "on_each_pair's_order": {"agree": 10, "disagree": 0}, "mean_difference": -0.052, "mean_absolute_difference_as_percent_of_the_mean_size": 2.2, "mean_absolute_difference_in_changes_between_members_as_percent_of_their_mean_size": 3.5}, "B2GP-PLYP-D3(BJ) against ωB97M-V": {"on_each_member's_sign": {"agree": 5, "disagree": 0}, "on_each_pair's_order": {"agree": 10, "disagree": 0}, "mean_difference": -0.064, "mean_absolute_difference_as_percent_of_the_mean_size": 2.8, "mean_absolute_difference_in_changes_between_members_as_percent_of_their_mean_size": 4.4}, "CCSD(T) against ωB97M-V": {"on_each_member's_sign": {"agree": 5, "disagree": 0}, "on_each_pair's_order": {"agree": 10, "disagree": 0}, "mean_difference": -0.078, "mean_absolute_difference_as_percent_of_the_mean_size": 3.4, "mean_absolute_difference_in_changes_between_members_as_percent_of_their_mean_size": 4.0}}}]}